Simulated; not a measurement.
{"formula": "Mg2Zn3SeS4", "space_group": "I-4m2", "property": "point defect", "of": {"defect": "Mg vacancy"}, "method": {"name": "HSE06 supercell at one k-point, with the atoms held where r²SCAN left them after a search in PBEsol, and corrected for its size", "program": "VASP 6.6.1, with our DFT code for the band gap and the permittivities, and pydefect 0.10.1 for the correction", "known_error": "This sort of defect wasn't checked systematically, but donors' levels deeper than 0.1 eV were 0.3 eV from measured ones on average, and anion vacancies' 0.5 eV; it binds localised holes less deeply than our study in r²SCAN, by up to 2 eV in the widest gaps."}, "notes": ["Charges from +4 to −2 were calculated, in a supercell of 90 atoms whose images lie 11.7 Å apart. There, at one mean-value k-point, away from Γ, VASP relaxed 33 defect structures with PBEsol, and then, with r²SCAN, the best at each charge that the defect held. A relaxation stops, often at its first step in the second functional, once it is predicted to gain under 4 meV more in the first or 8 meV in the second, and that gain is counted. One that runs out of steps may have up to 50 meV left. The size correction (after Kumagai and Oba) uses a static permittivity of 7.5 to 7.9 by axis.", "At a charge of 0 or above, the vacancy's holes can bond the anions around it in many ways. So further starting structures brought those anions together, or moved one towards the empty site. The most promising new structures, if any, were also relaxed in r²SCAN, and count where it finds them clearly lower. A still lower one isn't ruled out.", "The remaining notes are on the crystal's structure and ground state.", "The gap in r²SCAN is typically 20 to 30% too narrow, by our tests."], "caution": "Some of these results are doubtful; see the notes after them.", "values": {"host_band_gap_eV": 3.53, "stable_charges": [2, 0, -1, -2], "further_charges_may_be_stable": true, "transition_levels": [{"charges": "+2/0", "above_valence_band_eV": 0.64, "below_conduction_band_eV": 2.89}, {"charges": "0/-1", "above_valence_band_eV": 1.26, "below_conduction_band_eV": 2.26}, {"charges": "-1/-2", "above_valence_band_eV": 1.66, "below_conduction_band_eV": 1.86}]}, "structure": {"cell": {"a": 3.917, "c": 27.898}, "sites": [["Mg", "4e", 0, 0, 0.1925], ["Zn", "2a", 0, 0, 0], ["Zn", "4e", 0, 0, 0.4066], ["Se", "2c", 0, 0.5, 0.25], ["S", "4f", 0, 0.5, 0.0467], ["S", "4f", 0, 0.5, 0.6403]], "relaxed_in": "r²SCAN", "starting_structure": "a calculated one, made by putting other elements into a structure from the Materials Project or the Crystallography Open Database and relaxing it with the learned potential PET-OMat"}, "ground_state": {"method": "r²SCAN", "program": "our DFT code", "energy_above_hull_meV_per_atom": 41, "magnetic_order": "none"}, "notes_on_the_results": {"notes": ["VASP then ran HSE06 on seven of the defect's structures and on the perfect cell, with the atoms held. Those are the states that were stable in r²SCAN or might become so, and the hybrid hasn't tested any other charge. The valence-band top is the perfect cell's highest level, moved by r²SCAN's step from its k-point to the true top, and the gap of 3.5 eV is HSE06's by our DFT code.", "As the Fermi level rises through the gap, the defect's charge goes from +2 to 0, then −1, then −2. (+2/0) lies 0.64 eV above the valence-band top and 2.89 eV below the conduction-band bottom. It takes more than one electron at once, and there the charge +1 lies at most 0.64 eV higher (which is what a free hole adds to the charge of 0), so the size of any negative U isn't known. (0/−1) lies 1.26 eV above the valence-band top and 2.26 eV below the conduction-band bottom. (−1/−2) lies 1.66 eV above the valence-band top and 1.86 eV below the conduction-band bottom.", "Counting from the valence-band top, the study from r²SCAN's energies, in the same gap, has (+2/0) at 0.68 eV; (0/−1) unsettled at 0.78 eV; (−1/−2) at 2.02 eV. That study's energy at a charge of −1 isn't plain r²SCAN's, whose self-interaction tends to spread a carrier. The trapped hole's energy is taken from its orbital, as calculated in the same structure without that carrier.", "At a charge of −2, its 2 nearest S (at first 2.44 Å away) move about 0.05 Å inwards, and its 2 nearest Se (at first 2.53 Å away) move about 0.1 Å inwards. At a charge of −1, with one unpaired electron and 87% of the atoms' spin on two Se, its 2 nearest S (at first 2.44 Å away) move about 0.05 Å inwards, and its 2 nearest Se (at first 2.53 Å away) move about 0.25 Å inwards. At a charge of 0, one Se atom nearby moves 1.0 Å towards the site, and then has 1 Se at 2.41 Å and 2 Mg at 2.64 Å, while one other Se atom moves 0.6 Å. At a charge of +2, one Se atom nearby moves 3.0 Å, into the empty site, and then has 2 S at 2.41 Å and 1 Se at 2.70 Å.", "With self-interaction taken out, the study in r²SCAN traps a hole 2.02 eV from the valence-band top, at a charge of −1. Methods can differ by half an eV or more on such a carrier, even on one structure.", "At a charge of +2 it has in effect become Se on Mg's site beside a vacancy of Se. No barrier to that change was calculated, so a plain vacancy may persist, with other levels. Only the nearest neighbours are listed, so longer bonds may be left out.", "HSE06 often makes so wide a gap too narrow, by a few tenths of an eV or, in the widest, by over 2 eV, so levels may lie further from one edge or both than is given, and one just inside the true gap may be missed."]}, "run_times": {"this_property": ["Our DFT code, r²SCAN single point (10 atoms, 49 k-points): 7 s on 4 vCPUs (AMD EPYC).", "Our DFT code, HSE06 single point with band energies (10 atoms, 49 k-points, bands at 2 k-points): 62 s on 16 vCPUs (AMD EPYC).", "Our DFT code, r²SCAN single point with band energies (10 atoms, 144 k-points, bands at 4 k-points): 10 s on 4 vCPUs (AMD EPYC).", "Our DFT code, r²SCAN DFPT Γ-point phonons, permittivity and Born charges with their ground state (10 atoms, 81 k-points, further k-points of its own for the field's response): 51 s on 4 vCPUs (AMD EPYC 9R45).", "pydefect, finite-size charge corrections, 46 runs: 2 to 8 s each on 4 vCPUs (AMD EPYC), summing to 2.3 min.", "Its runs, timed or not, include those on the perfect crystal, and the semilocal search for the defect's structures."]}}